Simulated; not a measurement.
{"material": "amorphous Si₀.₉Sn₀.₁O₂ on monolayer MoSe₂", "family": "amorphous insulators on monolayer channels", "design": {"channel": "MoSe2", "host": "Si", "guest": "Sn", "share": 0.1, "nitrogen": 0}, "what": "one periodic stack of amorphous Si₀.₉Sn₀.₁O₂ and monolayer MoSe₂, with two interfaces", "formula": "Mo12Sn5H8O96Se24Si41", "method": "A stack is periodic, with one perfect trigonal prismatic sheet of 12 formula units between the two faces of a film of the insulator. The film was melted and quenched alone by the learned potential PET-MAD, with every mass set to 25 u, and four hydrogens on each face, which extra anions balance (two H₂O in an oxide). Restraints kept it within 21 Å, the anions apart, and each hydrogen on an anion near its face. That potential, with D3's dispersion, laid the sheet on the film and set the stack's height. Then r²SCAN+rVV10 relaxed its atoms for up to about eight steps at Γ, and r²SCAN at one other k-point lined up the sheet and the film's middle by the potentials at their atoms. The insulator's edges are medians over 6 cells of the glass alone, which PET-MAD quenched and r²SCAN relaxed. They are from PBE0 with 1/ε∞ of exact exchange, in one snapshot of PET-MAD's zero-point and 300 K vibrations. The sheet is cut from the 2H crystal, as r²SCAN+rVV10 relaxes that. Its edges are the free sheet's in HSE06, each moved as spin–orbit coupling moves r²SCAN's. The code is our DFT code, but for the crystal, the spin–orbit shifts and the glass's ε∞, which are VASP's.", "check_against_measurements": {"summary": "This method failed its check, against 20 barriers for holes by photoemission on MoS₂ and WS₂ of one or more layers. A change of insulator was 1.31 eV off (root mean square), where 0.5 was allowed and predicting no change gives 1.28. The values were 1.0 eV off, and the worst, one each of TiO₂ and ZnO, 2.5 eV. Three changes of channel on silica were 0.95 eV off, against 0.57. Six conduction edges by internal photoemission were from 0.4 eV too low to 1.4 eV too high. These figures are from before hydrogen was tethered to the anions in the melt. The channel's gap, which the barrier for electrons subtracts, is unchecked, as are the density, the permittivity and the bonds.", "properties": {}}, "caveats": ["The barriers rest on the dipoles of the film's faces, which the potential and the assumed amount of hydrogen set, and the standard errors leave that out. The potential feels no long-range field, and nothing keeps a film unpolarised. So a stack's barriers are for the film's middle, between faces whose own can differ by 2 eV. An insulator that is grown on a sheet may meet it quite differently, and its screening of the sheet's gap isn't included.", "A stack has a gap if r²SCAN gives it over 0.3 eV at its one k-point. The others are averaged in, and the mean is unsound if they are the majority.", "By our own rule, a cell is partly crystallised if its cations' strongest Bragg peak is over half a perfect crystal's. Glassy ones have 0.15 to 0.4 of it, and some lie between.", "The hybrid's gaps of these glasses can miss those of real films by about 2 eV either way. Silica's is 9.9 eV against a measured 8.9 (Afanas'ev and Stesmans, 2000).", "The quick quench leaves defects in some films, such as molecules of water, or silicon with under four anions."], "this_stack": {"electron_barrier_ev": null, "hole_barrier_ev": null, "r2scan_gap_at_one_k_point_ev": 0.043}, "mean_of_all_stacks": {"electron_barrier_ev": null, "hole_barrier_ev": null, "percent_with_a_gap": 43.75}, "partly_crystallised": false, "strongest_bragg_peak_of_the_cations": 0.256, "closest_pair_across_without_hydrogen": {"atoms": "Se–O", "angstrom": 3.02}, "hydrogens_on_no_anion": 0, "oxygens_with_two_or_more_hydrogens": 0, "silicons_with_under_four_anions": 0, "quench_ps": 14.1, "structure_from_learned_potential": {"lattice_angstrom": [[11.46, 0.0, 0.0], [-5.73, 9.924, 0.0], [0.0, 0.0, 29.083]], "sites_fractional": [["Mo", 0.1937, 0.6991, 0.0571], ["Se", 0.8615, 0.3669, 0.9992], ["Se", 0.8589, 0.3653, 0.113], ["Mo", 0.3609, 0.0323, 0.0555], ["Se", 0.0285, 0.7006, 0.0004], ["Se", 0.0264, 0.6995, 0.1138], ["Mo", 0.1946, 0.1999, 0.0555], ["Se", 0.8598, 0.8646, 0.9996], ["Se", 0.8601, 0.8659, 0.1135], ["Mo", 0.3597, 0.5327, 0.0562], ["Se", 0.0259, 0.1989, 0.9994], ["Se", 0.0277, 0.1985, 0.113], ["Mo", 0.5264, 0.8654, 0.0562], ["Se", 0.1914, 0.5322, 0.0002], ["Se", 0.1935, 0.5319, 0.1137], ["Mo", 0.5271, 0.3674, 0.0551], ["Se", 0.1934, 0.0316, 0.999], ["Se", 0.1964, 0.0348, 0.1124], ["Mo", 0.693, 0.6989, 0.0566], ["Se", 0.3599, 0.3672, 0.9985], ["Se", 0.3606, 0.3663, 0.1125], ["Mo", 0.8598, 0.0317, 0.0562], ["Se", 0.5273, 0.6993, 0.9996], ["Se", 0.5256, 0.699, 0.1133], ["Mo", 0.694, 0.1994, 0.0553], ["Se", 0.3594, 0.8639, 0.9992], ["Se", 0.361, 0.8673, 0.1133], ["Mo", 0.8603, 0.5329, 0.0563], ["Se", 0.5274, 0.1993, 0.9982], ["Se", 0.5273, 0.2013, 0.111], ["Mo", 0.0274, 0.8663, 0.0567], ["Se", 0.695, 0.5344, 0.999], ["Se", 0.6923, 0.5316, 0.1129], ["Mo", 0.0265, 0.3657, 0.0567], ["Se", 0.6935, 0.0313, 0.9988], ["Se", 0.6928, 0.033, 0.1127], ["O", 0.8071, 0.2186, 0.8637], ["Si", 0.384, 0.6574, 0.8673], ["O", 0.6625, 0.4615, 0.4387], ["O", 0.4842, 0.4468, 0.8755], ["O", 0.5442, 0.2616, 0.3643], ["O", 0.7143, 0.821, 0.7658], ["O", 0.8895, 0.5616, 0.9162], ["O", 0.8947, 0.4788, 0.465], ["Si", 0.0392, 0.8894, 0.6678], ["O", 0.0634, 0.9703, 0.62], ["O", 0.9328, 0.7296, 0.6623], ["O", 0.6536, 0.0425, 0.3466], ["Si", 0.2973, 0.3905, 0.2528], ["O", 0.8901, 0.7376, 0.3366], ["Si", 0.5073, 0.92, 0.3325], ["O", 0.9789, 0.1533, 0.5214], ["Sn", 0.7318, 0.6655, 0.7491], ["Si", 0.48, 0.7431, 0.4609], ["O", 0.5049, 0.2272, 0.8641], ["O", 0.7927, 0.8266, 0.5408], ["O", 0.8975, 0.1851, 0.2994], ["O", 0.2732, 0.5885, 0.8261], ["O", 0.8831, 0.0765, 0.7477], ["O", 0.1726, 0.0713, 0.5354], ["O", 0.6815, 0.615, 0.6853], ["Si", 0.9659, 0.2885, 0.8594], ["Si", 0.2255, 0.1684, 0.782], ["Si", 0.6661, 0.8519, 0.542], ["O", 0.2001, 0.6778, 0.3958], ["O", 0.7374, 0.6455, 0.8734], ["O", 0.0421, 0.4534, 0.8761], ["O", 0.9975, 0.9693, 0.7045], ["O", 0.0765, 0.4307, 0.4285], ["Si", 0.602, 0.7405, 0.368], ["O", 0.0125, 0.8086, 0.5529], ["O", 0.1543, 0.212, 0.7433], ["Si", 0.6699, 0.3177, 0.3315], ["Si", 0.015, 0.117, 0.7168], ["O", 0.3077, 0.2714, 0.2253], ["O", 0.7326, 0.4762, 0.3195], ["O", 0.9816, 0.7178, 0.8428], ["O", 0.5442, 0.7431, 0.5105], ["O", 0.2798, 0.0814, 0.7563], ["O", 0.6224, 0.6239, 0.3447], ["O", 0.7255, 0.899, 0.6812], ["O", 0.353, 0.2898, 0.8076], ["O", 0.9012, 0.6889, 0.4238], ["O", 0.0537, 0.0819, 0.2807], ["Si", 0.0275, 0.7021, 0.7909], ["O", 0.7446, 0.6648, 0.2631], ["O", 0.2298, 0.3258, 0.5374], ["Si", 0.973, 0.8023, 0.384], ["O", 0.3373, 0.5611, 0.9126], ["O", 0.0416, 0.3412, 0.808], ["Si", 0.9641, 0.3878, 0.469], ["Si", 0.8117, 0.5585, 0.4575], ["Si", 0.2218, 0.5586, 0.4155], ["O", 0.1361, 0.3372, 0.2591], ["O", 0.2895, 0.513, 0.3758], ["O", 0.8898, 0.1315, 0.3837], ["O", 0.0552, 0.5763, 0.7914], ["Si", 0.7838, 0.6054, 0.6481], ["Si", 0.0791, 0.302, 0.5422], ["Sn", 0.6733, 0.2571, 0.8222], ["O", 0.3664, 0.3357, 0.3907], ["Sn", 0.4896, 0.2924, 0.4257], ["O", 0.981, 0.9454, 0.3964], ["O", 0.4013, 0.9635, 0.7245], ["O", 0.3854, 0.9124, 0.3625], ["Si", 0.052, 0.2173, 0.2971], ["O", 0.7953, 0.2997, 0.351], ["Si", 0.1105, 0.1225, 0.8749], ["Si", 0.2941, 0.2291, 0.5267], ["O", 0.1037, 0.9262, 0.2093], ["O", 0.4926, 0.0974, 0.2085], ["O", 0.7502, 0.45, 0.6533], ["Si", 0.4482, 0.9951, 0.4662], ["Si", 0.5516, 0.0389, 0.7044], ["O", 0.6038, 0.5471, 0.7947], ["O", 0.8089, 0.075, 0.6155], ["O", 0.7465, 0.8749, 0.3702], ["Si", 0.7382, 0.9474, 0.7351], ["O", 0.3581, 0.2516, 0.4768], ["Si", 0.8444, 0.591, 0.8663], ["O", 0.6152, 0.2285, 0.2835], ["O", 0.1124, 0.0828, 0.8212], ["O", 0.621, 0.217, 0.6043], ["O", 0.3765, 0.5262, 0.2213], ["O", 0.3227, 0.6252, 0.4596], ["Si", 0.8421, 0.0958, 0.4918], ["O", 0.4869, 0.9548, 0.2799], ["Si", 0.2542, 0.9407, 0.7361], ["O", 0.5305, 0.6833, 0.8508], ["Si", 0.6762, 0.9452, 0.6358], ["O", 0.2697, 0.9575, 0.5905], ["O", 0.507, 0.8948, 0.451], ["Sn", 0.2042, 0.0849, 0.2486], ["O", 0.6141, 0.8364, 0.5951], ["Si", 0.2532, 0.8375, 0.3953], ["O", 0.0509, 0.4108, 0.516], ["O", 0.2683, 0.2122, 0.8914], ["Si", 0.5915, 0.5825, 0.8478], ["O", 0.1364, 0.268, 0.3447], ["O", 0.4094, 0.2542, 0.5648], ["O", 0.3925, 0.7966, 0.8842], ["Sn", 0.449, 0.108, 0.5724], ["Si", 0.1101, 0.5, 0.8235], ["O", 0.0137, 0.2005, 0.6731], ["O", 0.833, 0.9861, 0.4549], ["Si", 0.8075, 0.1655, 0.3456], ["O", 0.3424, 0.0719, 0.2817], ["Si", 0.4858, 0.0911, 0.2649], ["O", 0.5247, 0.1447, 0.4462], ["O", 0.8061, 0.6191, 0.5072], ["O", 0.9089, 0.682, 0.7561], ["O", 0.8465, 0.2278, 0.4687], ["O", 0.0315, 0.2054, 0.8835], ["O", 0.5505, 0.7032, 0.4203], ["Si", 0.7066, 0.2918, 0.6502], ["Si", 0.4074, 0.288, 0.8599], ["Si", 0.8659, 0.9868, 0.4012], ["O", 0.8506, 0.2965, 0.6516], ["O", 0.1288, 0.8482, 0.3745], ["O", 0.2934, 0.9099, 0.4454], ["Si", 0.746, 0.6226, 0.3169], ["O", 0.0314, 0.9833, 0.9041], ["O", 0.4568, 0.0018, 0.5219], ["O", 0.6327, 0.0011, 0.742], ["O", 0.6163, 0.2006, 0.6947], ["O", 0.0375, 0.3054, 0.5949], ["Si", 0.928, 0.2201, 0.6333], ["Si", 0.848, 0.723, 0.5489], ["O", 0.7704, 0.6352, 0.5948], ["O", 0.5076, 0.7786, 0.3364], ["Si", 0.2932, 0.382, 0.3557], ["O", 0.1712, 0.8292, 0.7755], ["O", 0.1747, 0.8988, 0.688], ["O", 0.5594, 0.9759, 0.6545], ["O", 0.7147, 0.0049, 0.525], ["O", 0.7833, 0.4621, 0.8339], ["Si", 0.132, 0.9527, 0.5728], ["O", 0.3635, 0.4193, 0.3039], ["H", 0.3999, 0.6084, 0.2374], ["H", 0.0155, 0.8728, 0.2229], ["H", 0.5648, 0.181, 0.197], ["H", 0.6603, 0.6118, 0.2475], ["H", 0.02, 0.9042, 0.8882], ["H", 0.9458, 0.5212, 0.9106], ["H", 0.406, 0.8625, 0.8614], ["H", 0.362, 0.492, 0.9108]]}, "structure_after_r2scan": {"lattice_angstrom": [[11.46, 0.0, 0.0], [-5.73, 9.924, 0.0], [0.0, 0.0, 29.083]], "sites_fractional": [["Mo", 0.2363, 0.7476, 0.06], ["Se", 0.9038, 0.415, 0.003], ["Se", 0.9025, 0.4154, 0.1172], ["Mo", 0.4051, 0.0833, 0.0596], ["Se", 0.0708, 0.7503, 0.0026], ["Se", 0.0701, 0.7491, 0.1172], ["Mo", 0.2374, 0.2477, 0.0597], ["Se", 0.9016, 0.9148, 0.0031], ["Se", 0.903, 0.9156, 0.1177], ["Mo", 0.404, 0.5833, 0.0599], ["Se", 0.0709, 0.2497, 0.0027], ["Se", 0.0719, 0.2493, 0.1175], ["Mo", 0.5684, 0.9152, 0.0597], ["Se", 0.2357, 0.5818, 0.003], ["Se", 0.237, 0.582, 0.1176], ["Mo", 0.5692, 0.4164, 0.0596], ["Se", 0.2366, 0.0808, 0.0025], ["Se", 0.2381, 0.0825, 0.1167], ["Mo", 0.7359, 0.7475, 0.0604], ["Se", 0.403, 0.4158, 0.0025], ["Se", 0.403, 0.4154, 0.117], ["Mo", 0.905, 0.0834, 0.0602], ["Se", 0.5701, 0.7487, 0.0025], ["Se", 0.5694, 0.7492, 0.1174], ["Mo", 0.7375, 0.2471, 0.0596], ["Se", 0.4023, 0.915, 0.0024], ["Se", 0.4025, 0.9156, 0.1171], ["Mo", 0.9046, 0.5834, 0.0597], ["Se", 0.5714, 0.2501, 0.0022], ["Se", 0.5719, 0.2506, 0.1161], ["Mo", 0.0688, 0.9157, 0.0602], ["Se", 0.7369, 0.5829, 0.0028], ["Se", 0.7368, 0.5813, 0.1173], ["Mo", 0.0694, 0.4155, 0.0604], ["Se", 0.7374, 0.0809, 0.0024], ["Se", 0.7364, 0.0812, 0.1172], ["O", 0.7975, 0.2039, 0.8616], ["Si", 0.3687, 0.6314, 0.8706], ["O", 0.6463, 0.4464, 0.4394], ["O", 0.4897, 0.4332, 0.8737], ["O", 0.5431, 0.239, 0.3666], ["O", 0.7041, 0.8134, 0.7655], ["O", 0.8933, 0.5749, 0.9183], ["O", 0.8805, 0.4643, 0.4636], ["Si", 0.027, 0.8797, 0.6665], ["O", 0.05, 0.961, 0.6189], ["O", 0.9216, 0.7196, 0.6617], ["O", 0.6443, 0.0321, 0.3447], ["Si", 0.2865, 0.383, 0.25], ["O", 0.8778, 0.7261, 0.3342], ["Si", 0.4963, 0.9108, 0.3313], ["O", 0.9662, 0.1404, 0.5198], ["Sn", 0.7246, 0.6613, 0.7467], ["Si", 0.4677, 0.7281, 0.4599], ["O", 0.4953, 0.2081, 0.8598], ["O", 0.7831, 0.8163, 0.5397], ["O", 0.8868, 0.1661, 0.2966], ["O", 0.2612, 0.577, 0.8279], ["O", 0.8737, 0.0681, 0.7475], ["O", 0.1601, 0.0596, 0.5337], ["O", 0.6705, 0.6051, 0.6838], ["Si", 0.9591, 0.2762, 0.8591], ["Si", 0.2163, 0.1574, 0.7806], ["Si", 0.6551, 0.8394, 0.5407], ["O", 0.1956, 0.6639, 0.3932], ["O", 0.7345, 0.6446, 0.8724], ["O", 0.0287, 0.4389, 0.8759], ["O", 0.9838, 0.9576, 0.7038], ["O", 0.0636, 0.4174, 0.4271], ["Si", 0.5902, 0.73, 0.3662], ["O", 0.0022, 0.7977, 0.5524], ["O", 0.1452, 0.2002, 0.7418], ["Si", 0.665, 0.3055, 0.3317], ["Si", 0.004, 0.1066, 0.7157], ["O", 0.3039, 0.2676, 0.2226], ["O", 0.7218, 0.4639, 0.323], ["O", 0.9773, 0.7105, 0.8411], ["O", 0.534, 0.7292, 0.5092], ["O", 0.2687, 0.0666, 0.7568], ["O", 0.6095, 0.6127, 0.3431], ["O", 0.7153, 0.8895, 0.6808], ["O", 0.3462, 0.2801, 0.8053], ["O", 0.8844, 0.6711, 0.421], ["O", 0.0448, 0.0684, 0.2745], ["Si", 0.0182, 0.6896, 0.789], ["O", 0.7262, 0.6385, 0.2617], ["O", 0.2176, 0.3135, 0.5351], ["Si", 0.9601, 0.7864, 0.382], ["O", 0.3193, 0.5205, 0.9117], ["O", 0.034, 0.3288, 0.808], ["Si", 0.9507, 0.374, 0.4673], ["Si", 0.798, 0.5445, 0.4562], ["Si", 0.2111, 0.5424, 0.4144], ["O", 0.1242, 0.3242, 0.2558], ["O", 0.2776, 0.492, 0.3759], ["O", 0.8829, 0.1187, 0.3816], ["O", 0.0413, 0.5607, 0.7913], ["Si", 0.7733, 0.5952, 0.6467], ["Si", 0.0666, 0.289, 0.5404], ["Sn", 0.6731, 0.2557, 0.8259], ["O", 0.3628, 0.3171, 0.3836], ["Sn", 0.4777, 0.2766, 0.4246], ["O", 0.9701, 0.9299, 0.3951], ["O", 0.3915, 0.9534, 0.7224], ["O", 0.3757, 0.9024, 0.3623], ["Si", 0.042, 0.2013, 0.2931], ["O", 0.7935, 0.2888, 0.3481], ["Si", 0.1067, 0.1146, 0.8746], ["Si", 0.2799, 0.2161, 0.5228], ["O", 0.1237, 0.925, 0.206], ["O", 0.4516, 0.0933, 0.2118], ["O", 0.7401, 0.4401, 0.6524], ["Si", 0.4308, 0.9755, 0.4665], ["Si", 0.5421, 0.0298, 0.7026], ["O", 0.6028, 0.5413, 0.7936], ["O", 0.8, 0.0626, 0.614], ["O", 0.7355, 0.8631, 0.3688], ["Si", 0.7284, 0.9399, 0.7344], ["O", 0.3349, 0.2374, 0.4713], ["Si", 0.8428, 0.5916, 0.8677], ["O", 0.6061, 0.2217, 0.283], ["O", 0.105, 0.0761, 0.8208], ["O", 0.6055, 0.206, 0.6034], ["O", 0.3612, 0.5194, 0.2187], ["O", 0.3107, 0.6084, 0.4589], ["Si", 0.8295, 0.0822, 0.49], ["O", 0.472, 0.9488, 0.2793], ["Si", 0.2441, 0.9284, 0.7342], ["O", 0.516, 0.6644, 0.8522], ["Si", 0.6668, 0.934, 0.6346], ["O", 0.2585, 0.9524, 0.5909], ["O", 0.4928, 0.8793, 0.4503], ["Sn", 0.2062, 0.0816, 0.247], ["O", 0.6042, 0.8246, 0.5941], ["Si", 0.2416, 0.8219, 0.394], ["O", 0.0367, 0.3969, 0.5145], ["O", 0.2664, 0.2072, 0.8894], ["Si", 0.5881, 0.5743, 0.8467], ["O", 0.1281, 0.2501, 0.3405], ["O", 0.4029, 0.2442, 0.5579], ["O", 0.374, 0.7629, 0.8938], ["Sn", 0.4367, 0.0965, 0.5699], ["Si", 0.0992, 0.4877, 0.8236], ["O", 0.0017, 0.191, 0.6726], ["O", 0.8215, 0.973, 0.4532], ["Si", 0.8001, 0.1513, 0.3433], ["O", 0.3319, 0.0736, 0.2896], ["Si", 0.4689, 0.0864, 0.268], ["O", 0.5056, 0.1288, 0.4496], ["O", 0.7968, 0.6093, 0.5056], ["O", 0.897, 0.6682, 0.7555], ["O", 0.8339, 0.2139, 0.4667], ["O", 0.0222, 0.1925, 0.8839], ["O", 0.5375, 0.691, 0.4183], ["Si", 0.6948, 0.2815, 0.6485], ["Si", 0.4025, 0.2773, 0.8568], ["Si", 0.8564, 0.9733, 0.3997], ["O", 0.8378, 0.2841, 0.6492], ["O", 0.1151, 0.8284, 0.3731], ["O", 0.2775, 0.891, 0.4448], ["Si", 0.7325, 0.6083, 0.3163], ["O", 0.0359, 0.9772, 0.9047], ["O", 0.4388, 0.9789, 0.5225], ["O", 0.6241, 0.9954, 0.741], ["O", 0.6063, 0.1916, 0.6937], ["O", 0.0275, 0.2929, 0.5935], ["Si", 0.917, 0.2088, 0.6317], ["Si", 0.8381, 0.7123, 0.5475], ["O", 0.7607, 0.6241, 0.5933], ["O", 0.4969, 0.7691, 0.3343], ["Si", 0.2834, 0.3664, 0.3525], ["O", 0.1621, 0.8131, 0.7726], ["O", 0.1632, 0.8908, 0.6866], ["O", 0.5516, 0.9671, 0.6532], ["O", 0.702, 0.9919, 0.5233], ["O", 0.7766, 0.4524, 0.8399], ["Si", 0.1199, 0.943, 0.572], ["O", 0.353, 0.4139, 0.3009], ["H", 0.3792, 0.6004, 0.2346], ["H", 0.0349, 0.8636, 0.2182], ["H", 0.5156, 0.1786, 0.1984], ["H", 0.6369, 0.5972, 0.2489], ["H", 0.0262, 0.898, 0.8894], ["H", 0.9476, 0.5319, 0.9144], ["H", 0.3794, 0.8324, 0.8739], ["H", 0.3554, 0.4604, 0.9093]]}, "definitions": "The barrier for holes is the channel's valence edge less the insulator's, and that for electrons is the insulator's conduction edge less the channel's. By our own rule, the glass's valence edge passes over one filled level for every 20 anions, which in oxides usually puts it 0.2 to 0.7 eV under the highest, and with nitrogen can put it further. Its conduction edge passes over up to as many empty levels that are spread over fewer than ten atoms.", "notes_on_the_results": {"why_null": "Most of this design's stacks have no gap, so charge can cross their interfaces and pin the line-up. The mean barriers are left null, as are those of each stack with no gap."}, "run_times": ["r²SCAN and HSE06 on the channel in our DFT code, 2 runs (3 to 12 atoms): 10 to 58 s each on 16 vCPUs (AMD EPYC).", "melt, quench and vibrations of the glass with PET-MAD, 6 runs (117 atoms): 1,488 to 1,783 s each on 4 vCPUs (Intel Xeon).", "r²SCAN relaxation of the glass in our DFT code, 6 runs (117 atoms): 205 to 580 s each on 16 vCPUs (AMD EPYC, Intel Xeon).", "levels of the glass in our DFT code, once with HSE06 and twice with dielectric-dependent PBE0, 6 runs (117 atoms): 222 to 464 s each on 16 vCPUs (AMD EPYC).", "melt and quench of the film with PET-MAD, 16 runs (150 atoms): 1,483 to 2,950 s each on 4 vCPUs (AMD EPYC, Intel Xeon).", "relaxation of the sheet on the film with PET-MAD and D3, 16 runs (186 atoms): 388 to 868 s each on 4 vCPUs (AMD EPYC, Intel Xeon).", "r²SCAN+rVV10 relaxation of the stack in our DFT code, 16 runs (186 atoms): 90 to 1,015 s each on 16 vCPUs (AMD EPYC, Intel Xeon)."]}